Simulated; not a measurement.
{"material": "amorphous SiO₂/largely crystalline HfO₂ with an oxide layer of 75% Ta and 25% Ca", "family": "dipole layers between amorphous silica and largely crystalline hafnia", "design": {"dopant": "Ca", "codopant": "Ta", "share": 75}, "added_cations_1e14_per_cm2": {"Ca": 1.81, "Ta": 5.44}, "method": "Learned potentials made this structure. NEP89 quenched the two films, and PET-MAD relaxed them, and then, with every mass set to 25 u, melted the middle of the stack at 5000 K, held it at 3200 K for 4.5 ps, cooled it to 1400 K in 9 ps and then to 100 K, and relaxed it. r²SCAN at 500 eV (PAW, Γ point, dipole correction) then relaxed it for up to 12 steps, towards 0.12 eV/Å. Atoms tagged 0 stayed where the potentials put them, and those tagged 2 moved as one body. The undoped stacks' and crystalline oxides' values were calculated beforehand in the DFT code, with the same PAW files. A threshold shift is the vacuum step of a blank, which is the same stack with a layer of HfO₂, less this stack's.", "check_against_measurements": "This method missed its check: for six elements, differences between mean shifts were 0.32 V off, where 0.25 was allowed and predicting no change gives 0.44. That supports a large change's direction, and not its size. The other quantities are unchecked. No measured shift was compared for Ca.", "limits": "There is no silicon channel, gate metal or fixed charge, and the layer was put at the interface by hand. The potentials have no explicit long-range electrostatics. PET-MAD's energies favour large dipoles more than r²SCAN's do, so it probably exaggerates differences between layers. The slab's free faces can set its gap. The melt's height is fixed by an assumed volume for each oxide, which the added thickness mostly repeats.", "note": "This is one small glass. Its step scatters from glass to glass by 0.6 to 1.2 V, depending on the layer, so only the mean of many is a prediction. A state's shares are as the DFT code divides it among the atoms, and another division would give other shares.", "zero_of_the_shifts": "The blank only adds HfO₂ to HfO₂, which should shift nothing, yet its vacuum step lies 0.26 ± 0.05 V from that of the stack with no layer, for an unknown cause. So the zero of these shifts is unsure by about that much, and those from the blank were mostly more negative than the measured ones.", "threshold_shift_of_all_cells_V": {"mean": -0.268, "standard_error": 0.07, "cells": 128, "mean_from_the_stack_with_no_layer": -0.003}, "r2SCAN": {"vacuum_step_hafnia_less_silica_eV": -1.377, "slab_gap_eV": 3.695, "highest_filled_state_shares": {"O": 0.94, "Si": 0.04, "Hf": 0.0, "Ta": 0.0, "Ca": 0.01}, "lowest_empty_state_shares": {"O": 0.33, "Si": 0.01, "Hf": 0.04, "Ta": 0.61, "Ca": 0.0}, "threshold_shift_V": -0.481, "largest_force_left_eV_per_angstrom": 0.307, "dopants": {"Ca": {"effective_coordination_number": 6.22, "oxygen_bond_angstrom": 2.483, "share_of_its_oxygens_on_Si": 0.43, "share_of_its_oxygens_on_Hf": 0.43}, "Ta": {"effective_coordination_number": 4.8, "oxygen_bond_angstrom": 1.925, "share_of_its_oxygens_on_Si": 0.42, "share_of_its_oxygens_on_Hf": 0.38}}, "Si_O_Si_bridges": 41, "oxygens_on_one_Si": 13, "O_O_bonds": 0}, "structure_from_the_learned_potentials": {"cell_angstrom": [10.5, 10.5, 30.0], "elements": "O O Si O Si O O O O O Si Si O O O O O O O Si O O Si O O O O O Si O O O O Si O Si O Si O O Si O O O Si O O O Si O Si Si Si Si Si O O O O O O O O O Si Si Si Si O Si O Si Hf O O O Hf Hf O O O O O O Hf Hf O O O O O O O O O O O O O O O Hf Hf O O Hf Hf O O Hf Hf O O O Hf O O Hf Hf Hf O Hf O O O O O Hf O O Hf Hf O Hf O O O O Hf Hf O O Hf Hf Ta O Ta O O O Ta O Ta O Ta O O Ca O O O O O O O O Ta O Ca", "tags": "0001001101111000001110110011010100000101011001001011111111001111100000001122122121212221211112212222221121111222212211221121211222112111121211121111111111111111111111111", "positions_angstrom": [[3.497, 2.172, 6.542], [4.709, 10.22, 8.87], [0.591, 2.062, 8.904], [7.451, 2.55, 9.814], [2.102, 1.363, 6.553], [1.678, 7.81, 5.445], [0.71, 2.134, 10.498], [1.322, 2.484, 12.96], [9.574, 1.588, 8.561], [8.819, 0.21, 10.507], [6.815, 4.084, 10.142], [1.787, 4.015, 13.125], [5.425, 3.742, 11.007], [1.025, 2.388, 5.887], [9.637, 4.157, 6.636], [4.038, 8.484, 6.097], [7.383, 0.137, 8.512], [5.687, 0.768, 6.702], [4.443, 8.559, 10.917], [4.612, 4.763, 11.984], [3.264, 4.077, 12.509], [10.448, 8.305, 9.178], [4.625, 1.006, 9.829], [7.596, 5.081, 11.073], [1.365, 6.654, 7.825], [8.922, 6.267, 8.256], [7.983, 8.132, 10.164], [2.267, 7.579, 10.074], [2.509, 8.99, 6.203], [8.59, 9.192, 12.51], [2.26, 10.498, 5.677], [1.203, 10.45, 11.773], [4.19, 7.248, 8.473], [8.236, 1.189, 9.38], [9.948, 6.637, 5.91], [6.011, 10.142, 7.844], [7.526, 5.428, 6.216], [3.874, 7.327, 10.106], [5.747, 3.474, 6.617], [9.401, 4.51, 15.969], [4.978, 2.168, 7.157], [9.836, 6.538, 10.922], [1.688, 4.402, 14.71], [4.911, 2.234, 8.8], [9.001, 5.64, 6.764], [5.359, 5.252, 13.393], [5.216, 6.1, 6.577], [1.629, 1.094, 8.101], [9.267, 10.379, 13.46], [0.963, 3.523, 8.264], [8.377, 3.548, 16.85], [9.263, 7.237, 9.573], [1.416, 9.33, 12.953], [0.592, 1.448, 11.957], [0.062, 6.492, 12.367], [4.29, 6.024, 10.982], [5.699, 0.238, 16.328], [9.626, 1.257, 12.665], [6.573, 4.87, 8.67], [2.074, 9.091, 7.755], [6.406, 10.145, 11.194], [4.015, 0.921, 11.23], [0.881, 0.11, 16.849], [2.993, 9.414, 13.3], [7.878, 9.524, 11.062], [6.244, 4.941, 7.063], [4.938, 7.596, 7.105], [1.471, 7.997, 8.751], [6.199, 8.6, 7.377], [1.042, 6.544, 6.226], [1.518, 5.007, 5.942], [0.704, 3.779, 6.662], [10.011, 9.325, 20.384], [8.986, 3.276, 18.341], [6.409, 6.47, 22.74], [9.909, 3.947, 22.55], [6.427, 3.612, 20.458], [8.159, 5.355, 23.032], [8.154, 9.234, 24.486], [8.193, 10.368, 20.865], [6.409, 3.946, 22.548], [8.089, 5.064, 20.921], [2.908, 6.469, 22.742], [0.979, 2.688, 20.032], [4.658, 5.356, 23.032], [1.157, 0.107, 23.018], [8.162, 6.795, 24.552], [6.242, 2.337, 18.826], [9.908, 1.226, 22.732], [2.928, 10.417, 18.89], [6.412, 5.064, 19.043], [8.201, 2.499, 20.503], [4.667, 2.43, 20.858], [4.656, 9.235, 24.49], [4.658, 6.794, 24.555], [1.309, 5.106, 20.838], [6.406, 9.198, 22.537], [4.656, 3.981, 24.501], [9.908, 6.472, 22.73], [4.656, 1.539, 24.547], [9.909, 9.201, 22.535], [6.409, 7.944, 24.123], [4.684, 6.132, 18.74], [4.664, 10.053, 20.848], [2.908, 9.196, 22.536], [7.998, 6.34, 19.199], [9.8, 3.811, 20.327], [3.218, 2.38, 18.8], [1.284, 2.905, 17.157], [1.157, 5.355, 23.031], [9.909, 7.943, 24.117], [1.159, 3.981, 24.503], [1.158, 1.538, 24.549], [1.239, 6.006, 17.106], [2.908, 7.944, 24.123], [2.907, 1.222, 22.731], [0.888, 5.111, 12.364], [4.683, 1.106, 19.339], [9.908, 2.688, 24.13], [6.408, 2.688, 24.128], [1.202, 10.42, 20.903], [1.408, 1.332, 18.476], [8.157, 3.981, 24.505], [9.454, 6.389, 13.596], [2.906, 3.945, 22.547], [6.076, 7.622, 19.198], [4.546, 5.063, 20.767], [4.656, 0.106, 23.016], [1.153, 6.794, 24.552], [6.408, 1.222, 22.734], [8.024, 1.24, 18.65], [2.925, 3.708, 20.379], [8.158, 1.539, 24.551], [2.738, 9.11, 20.438], [1.072, 7.888, 20.676], [9.899, 5.576, 19.192], [7.176, 6.31, 14.9], [1.157, 9.234, 24.489], [1.274, 6.441, 19.2], [8.158, 0.109, 23.017], [6.383, 10.366, 18.939], [2.876, 4.97, 18.671], [6.628, 9.111, 20.463], [2.908, 2.688, 24.126], [8.93, 6.324, 15.538], [8.342, 9.907, 17.364], [4.805, 9.657, 12.482], [0.219, 9.828, 14.012], [5.508, 0.634, 13.602], [9.957, 7.963, 15.714], [2.096, 4.442, 16.547], [5.766, 8.388, 13.304], [10.072, 9.324, 17.019], [8.38, 7.935, 20.338], [6.524, 1.196, 15.046], [5.164, 6.41, 16.807], [6.012, 3.053, 14.882], [7.204, 6.679, 12.55], [1.0, 7.796, 12.601], [8.204, 6.906, 17.265], [9.988, 0.481, 19.013], [3.211, 7.502, 19.276], [0.072, 8.316, 18.521], [3.962, 4.316, 16.096], [8.166, 0.219, 14.586], [7.015, 4.417, 16.695], [5.664, 4.892, 15.4], [7.989, 1.991, 16.556], [6.375, 8.597, 16.921]]}, "structure_after_r2SCAN": {"cell_angstrom": [10.5, 10.5, 30.0], "elements": "O O Si O Si O O O O O Si Si O O O O O O O Si O O Si O O O O O Si O O O O Si O Si O Si O O Si O O O Si O O O Si O Si Si Si Si Si O O O O O O O O O Si Si Si Si O Si O Si Hf O O O Hf Hf O O O O O O Hf Hf O O O O O O O O O O O O O O O Hf Hf O O Hf Hf O O Hf Hf O O O Hf O O Hf Hf Hf O Hf O O O O O Hf O O Hf Hf O Hf O O O O Hf Hf O O Hf Hf Ta O Ta O O O Ta O Ta O Ta O O Ca O O O O O O O O Ta O Ca", "tags": "0001001101111000001110110011010100000101011001001011111111001111100000001122122121212221211112212222221121111222212211221121211222112111121211121111111111111111111111111", "positions_angstrom": [[3.497, 2.172, 6.542], [4.709, 10.22, 8.87], [0.591, 2.062, 8.904], [7.515, 2.559, 9.775], [2.102, 1.363, 6.553], [1.678, 7.81, 5.445], [0.731, 1.986, 10.505], [1.445, 2.371, 12.915], [9.574, 1.588, 8.561], [8.821, 0.216, 10.52], [6.956, 4.095, 10.082], [2.058, 3.863, 12.926], [5.615, 3.715, 10.93], [1.025, 2.388, 5.887], [9.637, 4.157, 6.636], [4.038, 8.484, 6.097], [7.383, 0.137, 8.512], [5.687, 0.768, 6.702], [4.572, 8.422, 10.982], [4.748, 4.698, 11.852], [3.533, 3.781, 12.326], [10.448, 8.305, 9.178], [4.532, 1.015, 9.799], [7.789, 5.096, 10.952], [1.365, 6.654, 7.825], [8.922, 6.267, 8.256], [8.071, 8.036, 10.179], [2.306, 7.644, 10.07], [2.509, 8.99, 6.203], [8.887, 8.996, 12.399], [2.26, 10.498, 5.677], [1.257, 10.299, 11.838], [4.19, 7.248, 8.473], [8.236, 1.189, 9.38], [9.948, 6.637, 5.91], [6.011, 10.142, 7.844], [7.526, 5.428, 6.216], [3.895, 7.29, 10.099], [5.747, 3.474, 6.617], [10.219, 4.164, 15.544], [4.978, 2.168, 7.157], [10.076, 6.383, 10.737], [2.164, 4.381, 14.442], [4.911, 2.234, 8.8], [9.001, 5.64, 6.764], [5.577, 5.25, 13.19], [5.216, 6.1, 6.577], [1.629, 1.094, 8.101], [9.365, 10.157, 13.472], [0.963, 3.523, 8.264], [9.114, 3.244, 16.365], [9.337, 7.17, 9.546], [1.526, 9.138, 12.958], [0.672, 1.313, 11.978], [0.309, 6.276, 12.162], [4.244, 5.906, 10.877], [5.86, 0.548, 16.443], [9.75, 1.08, 12.784], [6.573, 4.87, 8.67], [2.074, 9.091, 7.755], [6.558, 9.911, 11.409], [4.104, 0.859, 11.257], [1.695, -0.328, 16.387], [3.084, 9.242, 13.33], [8.025, 9.431, 11.064], [6.244, 4.941, 7.063], [4.938, 7.596, 7.105], [1.471, 7.997, 8.751], [6.199, 8.6, 7.377], [1.042, 6.544, 6.226], [1.518, 5.007, 5.942], [0.704, 3.779, 6.662], [10.763, 9.043, 19.872], [9.719, 2.911, 17.839], [7.164, 6.153, 22.24], [10.664, 3.63, 22.05], [7.164, 3.269, 19.971], [8.914, 5.038, 22.532], [8.91, 8.917, 23.986], [8.928, 10.11, 20.329], [7.164, 3.629, 22.049], [8.823, 4.749, 20.446], [3.664, 6.153, 22.242], [1.75, 2.372, 19.558], [5.413, 5.039, 22.532], [1.912, -0.21, 22.518], [8.917, 6.478, 24.052], [7.076, 1.989, 18.383], [10.663, 0.91, 22.232], [3.665, 10.058, 18.354], [7.147, 4.694, 18.527], [8.983, 2.205, 20.051], [5.395, 2.124, 20.244], [5.411, 8.918, 23.99], [5.414, 6.478, 24.056], [2.008, 4.782, 20.382], [7.161, 8.881, 22.037], [5.412, 3.664, 24.002], [10.664, 6.156, 22.23], [5.412, 1.222, 24.047], [10.664, 8.884, 22.035], [7.164, 7.628, 23.623], [5.381, 5.793, 18.451], [5.436, 9.786, 20.297], [3.664, 8.879, 22.036], [8.698, 6.046, 18.797], [10.566, 3.504, 19.842], [3.936, 2.042, 18.238], [1.908, 2.599, 16.718], [1.912, 5.038, 22.531], [10.664, 7.626, 23.618], [1.914, 3.664, 24.003], [1.913, 1.222, 24.049], [2.014, 5.806, 16.79], [3.664, 7.627, 23.623], [3.663, 0.905, 22.231], [1.236, 4.961, 12.079], [5.446, 0.759, 18.61], [10.664, 2.372, 23.63], [7.163, 2.371, 23.629], [1.966, 10.133, 20.41], [2.145, 0.981, 17.946], [8.912, 3.664, 24.005], [9.655, 6.012, 13.283], [3.662, 3.629, 22.047], [6.773, 7.235, 18.899], [5.309, 4.753, 20.326], [5.412, -0.211, 22.517], [1.909, 6.477, 24.053], [7.163, 0.906, 22.234], [8.82, 0.902, 18.252], [3.649, 3.302, 19.884], [8.913, 1.222, 24.051], [3.503, 8.84, 19.946], [1.799, 7.627, 20.227], [10.599, 5.262, 18.707], [7.563, 6.323, 14.621], [1.912, 8.917, 23.989], [1.98, 6.164, 18.817], [8.913, -0.208, 22.517], [7.208, 9.942, 18.33], [3.598, 4.62, 18.273], [7.363, 8.821, 19.962], [3.663, 2.371, 23.627], [9.374, 5.89, 15.238], [9.22, 9.626, 16.753], [4.934, 9.498, 12.58], [0.301, 9.575, 14.108], [5.514, 0.521, 13.688], [10.698, 7.276, 15.342], [2.72, 4.192, 16.221], [5.836, 8.28, 13.522], [10.86, 8.887, 16.408], [9.126, 7.665, 19.872], [6.726, 1.152, 14.952], [5.769, 6.136, 16.482], [6.562, 2.981, 14.526], [7.417, 6.698, 12.393], [1.126, 7.631, 12.542], [8.783, 6.748, 16.907], [10.76, 0.238, 18.571], [3.932, 7.167, 18.9], [0.774, 8.033, 18.05], [4.549, 4.079, 15.706], [8.078, -0.199, 14.429], [7.934, 4.38, 16.064], [6.195, 4.832, 15.053], [8.524, 1.765, 16.052], [7.101, 8.269, 16.317]]}, "run_times": ["melt and quench of 2 cells with the learned potential PET-MAD, 64 runs (169 atoms): 2,121 to 4,996 s each on 4 vCPUs (AMD EPYC, Intel Xeon).", "r²SCAN relaxation, 128 runs (169 atoms): 104 to 1,045 s each on 16 vCPUs (AMD EPYC, Intel Xeon).", "HSE06 single point, 4 runs (169 atoms): 406 to 755 s each on 16 vCPUs (AMD EPYC)."]}